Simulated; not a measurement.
{"material": "amorphous Co₇₂P₁₉B₉", "nominal_atomic_percent": {"B": 9.0, "Co": 72.0, "P": 19.0}, "how_its_cells_were_made": "The learned potential PET-OMat-S 1.0 cooled 4 melts of about 100 atoms (starting temperature 2300 to 2600 K) at 64 to 72 K/ps, with its pressure corrected to DFT's, to 45% of their starting temperature, and then to 300 K in a few ps. VASP, in r²SCAN at one k-point, with collinear spin from a ferromagnetic start, then relaxed each glass's atoms and volume at 0 K. So fast a quench leaves more disorder than a real glass has, and the composition may really crystallise or unmix.", "cell": "Number 3 of 4. One cell's values scatter about the glass's.", "atoms_in_the_cell": {"B": 9, "Co": 72, "P": 19}, "structure": {"method": "A learned potential's quench, relaxed in r²SCAN by VASP.", "cubic_cell_side_angstrom": 10.151, "positions_angstrom": {"B": [[3.55, 6.57, 2.17], [0.51, 6.62, 2.93], [1.07, 0.02, 5.84], [6.33, 6.94, 3.63], [8.32, 8.33, 7.77], [5.54, 3.34, 0.98], [0.35, 7.77, 0.04], [4.08, 2.49, 1.83], [7.74, 7.67, 6.16]], "Co": [[4.33, 5.76, 3.82], [6.94, 8.89, 9.28], [8.74, 6.99, 9.38], [2.05, 5.81, 7.07], [5.69, 0.73, 8.76], [7.62, 3.13, 4.73], [0.13, 8.47, 8.29], [1.72, 9.28, 10.1], [0.38, 9.94, 4.01], [2.74, 7.66, 8.35], [0.53, 0.75, 1.71], [0.45, 8.35, 1.97], [2.29, 7.55, 3.46], [8.45, 2.97, 7.41], [2.11, 2.9, 1.53], [9.87, 3.45, 1.31], [9.92, 1.6, 5.74], [3.35, 3.49, 3.62], [4.72, 7.22, 9.66], [5.54, 6.61, 1.85], [7.78, 5.17, 1.0], [1.22, 8.11, 6.08], [3.43, 3.66, 7.46], [5.97, 1.32, 5.1], [8.02, 6.25, 4.73], [10.04, 6.07, 1.1], [7.18, 4.96, 6.41], [3.41, 7.3, 5.69], [6.71, 5.0, 3.27], [9.6, 1.78, 9.83], [1.54, 3.19, 8.99], [5.55, 4.89, 9.76], [1.88, 5.25, 2.52], [7.27, 2.98, 0.02], [4.15, 0.94, 3.35], [8.12, 7.14, 2.42], [2.05, 1.38, 6.9], [4.04, 4.61, 1.52], [8.13, 1.11, 1.76], [5.4, 4.03, 5.23], [8.25, 0.65, 4.23], [3.2, 5.23, 9.26], [0.8, 6.18, 8.93], [9.71, 7.68, 4.33], [6.58, 9.31, 6.77], [9.36, 4.97, 3.16], [2.26, 6.89, 0.64], [6.82, 6.74, 7.99], [9.68, 2.26, 3.37], [8.61, 0.3, 8.03], [7.15, 8.66, 4.31], [6.44, 9.01, 1.74], [3.93, 9.71, 7.15], [5.66, 1.3, 1.1], [9.15, 9.25, 6.04], [9.18, 9.41, 0.22], [5.84, 3.11, 7.53], [2.79, 9.6, 4.82], [5.67, 2.87, 3.08], [3.76, 8.47, 1.51], [4.7, 8.16, 3.64], [4.69, 5.62, 7.37], [4.02, 2.75, 9.79], [5.86, 6.99, 5.64], [3.28, 0.7, 1.11], [9.39, 4.36, 5.49], [3.88, 2.2, 5.5], [1.55, 3.57, 5.95], [9.42, 6.68, 6.81], [1.83, 1.65, 4.27], [1.08, 5.89, 4.87], [9.38, 4.36, 9.37]], "P": [[1.47, 4.71, 0.44], [6.38, 0.64, 3.08], [7.55, 0.82, 9.87], [3.33, 4.93, 5.55], [4.94, 7.88, 7.57], [7.7, 1.22, 6.3], [8.81, 9.32, 2.65], [1.86, 9.63, 7.85], [4.13, 1.67, 7.72], [0.14, 4.63, 7.4], [4.86, 9.62, 0.1], [7.81, 3.26, 2.32], [2.23, 9.67, 2.66], [1.03, 3.74, 3.84], [1.65, 1.36, 10.09], [7.37, 4.57, 8.59], [6.89, 7.12, 0.32], [4.94, 9.58, 5.23], [0.17, 1.9, 7.83]]}}, "density": {"method": "The volume that VASP's r²SCAN gave after the learned potential's quench.", "known_error": "Against 31 measured amorphous metals it was 3% high on average, and its root-mean-square error in a change was 9%.", "g_per_cm3": 7.82}}